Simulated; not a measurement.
{"property": "adsorption energy", "adsorbate": "ZnEt2", "adsorbate_name": "diethylzinc", "adsorbate_formula": "C4H10Zn", "surface": "a free monolayer of MoS₂", "series": ["Adsorption of ZnEt2 on layered materials, changing the material"], "definition": "The energy of the slab with one adsorbate, less those of the relaxed clean slab and the free adsorbate, so that a negative one means binding. It has no zero-point, thermal or spin–orbit term.", "method": "Plane-wave PAW DFT, with a dipole correction and Gaussian smearing of 0.01 eV, extrapolated to none. r²SCAN+rVV10 relaxed the slabs at a cutoff of 570 eV with a shifted 2×2 mesh. rev-vdW-DF2, RPBE-D3, HSE06-D3 and ωB97M-V are self-consistent single points on those structures, at 510 eV (570 for ωB97M-V). D3 is the dftd3 library's, with zero damping for RPBE and Becke–Johnson damping for HSE06. The free adsorbate is in a box, at Γ, relaxed from a conformer that the learned potential OrbMol chose. The DFT code's cutoffs are the middle of a smooth edge, and its single points have its search for lower electronic states. The slab's runs have no spin, and that with the adsorbate was tested for a magnetic state.", "slab": "The sheet has the bulk crystal's lattice, and one atom is held so that it can't drift. Its cell has 32 S and 16 Mo, and one adsorbate on one side, which is 0.72 per nm².", "search": "The learned potential PET-MAD with D3 and another learned potential proposed poses from 240 starts and 72 further moves. DFT took a few steps in 10 trials, and went on to relax 4. The search was for the whole molecule, and didn't look for its reactions, whose products may lie much lower. Starts were put in contact, so a barrier may lie between the gas and a structure here.", "known_errors": "Against 9 measured energies of hydrocarbons, N₂ and CO on graphite or graphene, r²SCAN+rVV10 passed our check. It missed them by 0.01 eV on average (3% of their mean), and changes between like cases by 0.02 eV (7%). The other methods' errors in the energies were 6% in rev-vdW-DF2 and 6% in RPBE-D3. None of those adsorbates had Zn, so this case counts as unchecked. In 76 adsorptions of molecules on silicon and, less often, its oxide and nitride, mostly weak ones, the mean differences from our values corrected to CCSD(T) were 8% (0.05 eV) for r²SCAN+rVV10, 10% for rev-vdW-DF2, 12% for ωB97M-V, 15% for RPBE-D3 and 17% for HSE06-D3. In 70 random cases, two searches that were at least as thorough as this one differed by over 0.05 eV in five (by up to 1.2 eV, or about 50%), and in a sixth only one of them found a minimum with the molecule whole. So a lower structure is missed in a few per cent or more. In 25 cases, 1.3 to 2 times the area moved the energy by 0.02 eV on average (1%), and 0.19 at most. In 27 cases on nine crystalline faces, a slab half as thick again moved it by 0.01 eV on average (1%) and 0.08 at most, but on rutile TiO₂(110) the thickness moved it by up to 0.3 eV (12%).", "adsorption_energy_eV": {"r²SCAN+rVV10": -0.51, "rev-vdW-DF2": -0.47, "RPBE-D3": -0.61, "HSE06-D3": -0.74, "ωB97M-V": -0.6}, "agreement": "The 5 functionals agree on the sign. They span 0.27 eV, or 53% of r²SCAN+rVV10's value.", "log10_of_the_desorption_rate_per_s": {"about": "Only an estimate, which takes the binding energy for the barrier. Its prefactor of 1e16 per second is assumed, and could be off by two or three powers of ten. Each 0.1 eV of error in the energy is about another, and r²SCAN+rVV10 mostly binds too strongly, so the true rate is probably higher, and may lie outside the range. A reaction may come first.", "150 °C": {"r²SCAN+rVV10": 10, "range_over_the_functionals": [7, 10]}, "300 °C": {"r²SCAN+rVV10": 12, "range_over_the_functionals": [9, 12]}}, "in_r²SCAN+rVV10": {"geometry": {"about": "A bond here is a distance within 0.4 Å of the sum of two covalent radii, or 0.3 Å with H.", "binding": "No atom of it is within bonding distance of the surface, and it has no ordinary hydrogen bond.", "pair_that_comes_nearest_to_a_bond_ang": {"adsorbate Zn to surface S": 3.56}, "height_of_its_lowest_Zn_over_the_outermost_S_ang": 3.19, "largest_move_in_the_slab_but_for_H_ang": {"S": 0.01}, "shortest_distance_to_its_periodic_images_ang": 6.15}, "parts_of_the_energy_eV": {"straining_the_slab": 0.0, "straining_the_adsorbate": 0.01, "between_its_periodic_images_without_the_slab": 0.0, "joining_the_two_in_those_shapes": -0.52}, "rVV10's_term_within_the_whole_eV": -0.37, "bader_charges_e": {"net_on_the_adsorbate's_atoms": 0.0}, "dipole_of_the_free_adsorbate_debye": 0.04, "shift_of_the_vacuum_level_on_adsorption_eV": -0.05, "structure": {"about": "In Å, from the slab's nearest atom, with z along the outward normal.", "cell_ang": [[12.693, 0.0, 0.0], [-6.346, 10.992, 0.0], [0.0, 0.0, 27.0]], "adsorbate": ["Zn 0.00 -2.72 3.19", "C -2.83 -3.37 3.38", "C -1.44 -4.00 3.27", "H -3.63 -4.13 3.36", "H -2.95 -2.80 4.30", "H -3.04 -2.69 2.55", "H -1.39 -4.65 2.39", "H -1.26 -4.66 4.13", "C 2.84 -2.03 3.37", "C 1.44 -1.42 3.27", "H 3.06 -2.69 2.53", "H 3.62 -1.26 3.38", "H 2.97 -2.62 4.29", "H 1.25 -0.77 4.14", "H 1.37 -0.77 2.40"], "nearest_atoms_of_the_slab": ["S 0.00 0.00 0.00", "S 0.01 -5.50 0.00", "S 1.59 -2.75 0.00", "S -1.58 -2.74 0.00", "S 4.77 -2.75 0.00", "S -4.75 -2.75 0.00", "S 3.18 0.00 0.01", "S -3.17 -5.50 0.01", "S -3.17 0.00 0.00", "S 3.18 -5.50 0.00"]}}, "orbital_levels_from_the_vacuum_eV": {"about": "A thin slab's edges differ from a thick crystal's, and may be those of either face. An empty level within 1.2 eV of the vacuum is left out.", "r²SCAN+rVV10": {"clean_slab_over_the_whole_zone": {"highest_filled": -6.16, "lowest_empty": -4.4}, "free_adsorbate": {"highest_filled": -5.64}, "clean_slab_on_the_mesh": {"highest_filled": -6.19, "lowest_empty": -4.34}, "with_the_adsorbate_on_the_mesh": {"highest_filled": -5.66, "lowest_empty": -4.29, "shares_of_those_on_the_adsorbate": [0.99, 0.0]}}, "HSE06": {"clean_slab_over_the_whole_zone": {"highest_filled": -6.38, "lowest_empty": -4.23}, "free_adsorbate": {"highest_filled": -6.17}, "clean_slab_on_the_mesh": {"highest_filled": -6.44, "lowest_empty": -4.16}, "with_the_adsorbate_on_the_mesh": {"highest_filled": -6.14, "lowest_empty": -4.14, "shares_of_those_on_the_adsorbate": [0.99, 0.0]}}}, "runs_below": "They are those on the slab with its adsorbate, and any that ran out of memory. The references' had like inputs, and are left out with their warnings. The first steps were stopped after six on purpose, which the DFT code can call a failure.", "run_times": ["run in the DFT code that needed more memory: 34 s on 8 vCPUs (AMD EPYC).", "relaxations with a learned potential, and not DFT, 2 runs (63 atoms): 1 to 24 s each on one shared H100.", "anneals by molecular dynamics, and relaxations with a learned potential, and not DFT (63 atoms): 29 s on one shared H100.", "search for poses with the learned potential PET-MAD-S 1.6.0 and D3 (63 atoms): 513 s on 16 vCPUs (AMD EPYC).", "r²SCAN+rVV10 first steps from several poses in the DFT code, 3 runs (63 atoms): 220 to 473 s each on 8 vCPUs (AMD EPYC).", "r²SCAN+rVV10 relaxation, 3 runs (63 atoms): 42 to 46 s each on 8 vCPUs (AMD EPYC).", "r²SCAN+rVV10 single point, 2 runs (63 atoms): 454 to 509 s each on 8 vCPUs (AMD EPYC).", "rev-vdW-DF2 and RPBE single points (63 atoms): 45 s on 8 vCPUs (AMD EPYC).", "HSE06 single point (63 atoms): 22 s on one H100.", "ωB97M-V single point (63 atoms): 44 s on one H200."]}